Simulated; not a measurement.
{"formula": "Al2O3", "crystal": "Al2O3", "space_group": "R-3c", "property": "how much a point defect lowers the lattice thermal conductivity", "of": {"defect": "N on O's site", "site": "18e (0.3063, 0, 0.25)", "charge": 0, "unpaired_electrons": 1, "guest's_distance_from_that_site_in_r²SCAN_Å": 0.04, "masses_amu": {"N": 14.0, "O": 16.0}, "1e20_per_cm3_as_percent_of_the_atoms": 0.085}, "series": ["Defects on O's site in Al2O3, at a charge of 0, as scatterers of heat", "N on O's site in Al2O3, at each charge, as a scatterer of heat", "N on O's site in different crystals, at a charge of 0, as a scatterer of heat"], "method": {"programs": "VASP 6.6.1 for the forces, phono3py 4.13 for three-phonon scattering and the Boltzmann equation, FourPhonon 1.3 for four-phonon scattering, and our own scripts for the sum over the three lowest branches, isotope scattering (by Tamura's formula), relaxations, force constants and T-matrix", "steps": ["The defect's spin and starting structure were taken from a separate search of ours in VASP, among several structures. By that search's energies in r²SCAN, set against HSE06's band edges, this is its stable charge for Fermi levels from 1.4 to 3.15 eV above the valence-band top, in a gap of 8.11 eV.", "It was relaxed in r²SCAN in supercells of 80 and 160 sites, and from r²SCAN's structure in HSE06 and in PBEsol in 80, each at that method's own lattice constants, with its spin held. Its distances and stretching constants are given for the large supercell in r²SCAN, and for the small one in the other two. ", "In each of those, force constants were calculated for the guest and its first neighbours, and for any far-moved or spin-bearing atoms and their neighbours, by moves of ±0.02 Å, with symmetry used for equivalent atoms. In r²SCAN's small supercell that was done for the nearest 17 atoms, out to about the second neighbours, and every method takes the outer ones' part from there. HSE06 and PBEsol take the change from the small supercell to the large one from r²SCAN. Further out, to about 8 Å, the change in the force constants comes from the defect's strain and the pure crystal's third-order constants.", "Each phonon's rate of scattering is the T-matrix's, which holds to all orders for one defect in an endless crystal (after Mingo and others, 2010). It's averaged over the defect's orientations, multiplied by the concentration, and added to the phonon's other rates. A rate that is given for a frequency is a weighted mean over the phonons within about 12% of it, each scaled to it as the fourth power (or within about 20% and as the square, for the pure crystal's). So near a sharp resonance it can be far from the rate at that very frequency. Mass and bonds interfere, so their separate parts don't add up to the whole. A resonance here is a frequency at which one scattering channel's phase shift rises through an odd multiple of π/2, where that channel scatters as strongly as it can. It may be sharp or very broad, and is counted only if the shift goes on by at least 0.1π before it falls back. The shifts are found with the crystal's spectrum smoothed over about 0.2% of its highest frequency, so a resonance that needs a sharper feature of that spectrum, such as a flat band's edge, isn't counted. In 200 tests on coarser grids of frequencies and wavevectors, 96% gave the same result within 3%. In the others the lowest resonance moved by up to 60%, or was found on only one grid.", "The pure crystal was relaxed in each method, at 0 K and with no thermal expansion. HSE06's was relaxed in r²SCAN with the hybrid's change in the forces and stress added, as found in a supercell of 80 atoms.", "Its harmonic force constants come from moving each atom by ±0.02 Å, in r²SCAN in a supercell of 160 atoms. HSE06's and PBEsol's are those, plus the method's own difference from r²SCAN in 80 atoms. Each supercell has one k-point, away from Γ, and a cutoff of 420 eV. The dipoles' long-range part has VASP's Born charges in PBEsol, and the electronic permittivity in r²SCAN from our DFT code. It's multiplied by 1.01 in HSE06 and 0.92 in PBEsol, as fitted to their distant force constants.", "Its third- and fourth-order constants were fitted to the forces in small, randomly shaken supercells, in r²SCAN and in PBEsol. HSE06 has no fit of its own. It takes r²SCAN's, with the third order multiplied by 0.99, the ratio of the two methods' cubic forces in one shaken supercell.", "The conductivity is the lattice's alone, with three-phonon, four-phonon and natural isotope scattering, and is a mean over directions unless one is named. Relaxation times were summed over a mesh of 2,535 wavevectors, except in the three lowest branches, which our own script summed over 6,000 distinct ones that crowd towards Γ. There the three- and four-phonon rates are interpolated, with the three-phonon ones near Γ calculated on meshes two and four times as fine. For longer waves than were calculated, both are taken to fall as the square of the frequency. What the full solution of the Boltzmann equation adds to the relaxation times' result was taken from a mesh of 441 wavevectors, and the tunnelling between branches was added."], "known_error": "This method missed our pass mark against measurements at 300 K. For 11 impurities that give few free carriers, r²SCAN's added thermal resistivity is typically off by a factor of 1.6, either way, where the mark was 1.5. The worst three are off by 2.5 to 3, and the conductivity itself typically by 22%. Of 21 pairs of their samples that differ clearly, 15 are in the right order. A twelfth impurity gave no result. No oxide is in that check. The change in the force constants is cut off beyond the nearest atoms, in every method alike. Against r²SCAN's own forces for a frozen sound wave, on ten dopants, that put the bonds' part of the scattering off by about 10% in the middle of the acoustic band, and by a typical factor of 1.5 (2.7 at worst) at the lowest frequencies tested, either way. Against published calculations of 12 defects, r²SCAN's added resistivity is within 40% for nine. For three shallow dopants it's about two to four times smaller than theirs, which we haven't explained."}, "results": {"r²SCAN": {"mean_conductivity_at_300_K_W_per_m_K": {"pure": 38.8, "1e17 per cm³": 38.8, "1e18 per cm³": 38.8, "1e19 per cm³": 38.7, "1e20 per cm³": 37.7, "1e21 per cm³": 31.9}, "defects_per_cm3_that_lower_it_by": {"a tenth": 4.4e+20, "half": "over 1e21"}, "with_1e20_defects_per_cm3": {"fall_at_300_K_percent": 2.8, "added_thermal_resistivity_at_300_K_m_K_per_kW": 0.75, "conductivity_at_300_K_with_part_of_the_scattering_W_per_m_K": {"the change of mass alone": 38.8, "the change of the bonds alone": 37.7}, "other_conductivities_W_per_m_K": {"across c, at 300 K": {"pure": 38.9, "with_defects": 37.8}, "along c, at 300 K": {"pure": 38.7, "with_defects": 37.6}, "at 200 K": {"pure": 76.0, "with_defects": 72.4}, "at 400 K": {"pure": 26.5, "with_defects": 26.0}, "at 600 K": {"pure": 16.7, "with_defects": 16.6}, "with boundaries that limit free paths to 20 nm, at 300 K": {"pure": 13.3, "with_defects": 12.9}, "with boundaries that limit free paths to 100 nm, at 300 K": {"pure": 22.5, "with_defects": 21.7}, "with boundaries that limit free paths to 1000 nm, at 300 K": {"pure": 32.2, "with_defects": 31.1}}, "below_which_half_of_the_heat_is_carried_by_relaxation_times_at_300_K": {"frequency_THz": {"pure": 5.1}, "free_path_nm": {"pure": 53}}, "mean_scattering_rates_of_phonons_at_300_K_per_ns": {"2 THz": {"by_the_defects": 0.034, "by_their_mass_alone": 0.00037, "by_their_bonds_alone": 0.034, "in_the_pure_crystal": 33}, "3 THz": {"by_the_defects": 0.2, "by_their_mass_alone": 0.0018, "by_their_bonds_alone": 0.2, "in_the_pure_crystal": 75}, "4 THz": {"by_the_defects": 0.74, "by_their_mass_alone": 0.0058, "by_their_bonds_alone": 0.75, "in_the_pure_crystal": 130}, "6 THz": {"by_the_defects": 5.9, "by_their_mass_alone": 0.03, "by_their_bonds_alone": 6.3, "in_the_pure_crystal": 260}, "8 THz": {"by_the_defects": 22, "by_their_mass_alone": 0.075, "by_their_bonds_alone": 23, "in_the_pure_crystal": 360}, "12 THz": {"by_the_defects": 46, "by_their_mass_alone": 2.1, "by_their_bonds_alone": 52, "in_the_pure_crystal": 350}}}, "lowest_resonance": "none up to 15 THz, below which over 90% of the pure crystal's heat is carried", "the_guest's_neighbours": [{"to": "2 Al", "distance_Å": 1.89, "stretching_constant_eV_per_Å2": 9.8}, {"to": "2 Al", "distance_Å": 2.01, "stretching_constant_eV_per_Å2": 2.1}], "O's_neighbours_in_the_pure_crystal": [{"to": "2 Al", "distance_Å": 1.85, "stretching_constant_eV_per_Å2": 6.7}, {"to": "2 Al", "distance_Å": 1.97, "stretching_constant_eV_per_Å2": 1.5}], "principal_stiffnesses_against_moving_that_atom_alone_eV_per_Å2": {"N": [10.9, 19.3, 25.9], "O in the pure crystal": [12.8, 19.9, 25.5]}}, "HSE06": {"mean_conductivity_at_300_K_W_per_m_K": {"pure": 36.7, "1e17 per cm³": 36.7, "1e18 per cm³": 36.7, "1e19 per cm³": 36.6, "1e20 per cm³": 35.7, "1e21 per cm³": 30.4}, "defects_per_cm3_that_lower_it_by": {"a tenth": 4.7e+20, "half": "over 1e21"}, "with_1e20_defects_per_cm3": {"fall_at_300_K_percent": 2.6, "added_thermal_resistivity_at_300_K_m_K_per_kW": 0.73, "conductivity_at_300_K_with_part_of_the_scattering_W_per_m_K": {"the change of mass alone": 36.6, "the change of the bonds alone": 35.7}, "other_conductivities_W_per_m_K": {"across c, at 300 K": {"pure": 36.7, "with_defects": 35.7}, "along c, at 300 K": {"pure": 36.6, "with_defects": 35.7}, "at 200 K": {"pure": 71.3, "with_defects": 68.1}, "at 400 K": {"pure": 25.2, "with_defects": 24.7}, "at 600 K": {"pure": 15.9, "with_defects": 15.8}, "with boundaries that limit free paths to 20 nm, at 300 K": {"pure": 12.9, "with_defects": 12.5}, "with boundaries that limit free paths to 100 nm, at 300 K": {"pure": 21.5, "with_defects": 20.8}, "with boundaries that limit free paths to 1000 nm, at 300 K": {"pure": 30.5, "with_defects": 29.6}}, "below_which_half_of_the_heat_is_carried_by_relaxation_times_at_300_K": {"frequency_THz": {"pure": 5.1}, "free_path_nm": {"pure": 51}}, "mean_scattering_rates_of_phonons_at_300_K_per_ns": {"2 THz": {"by_the_defects": 0.036, "by_their_mass_alone": 0.00038, "by_their_bonds_alone": 0.035, "in_the_pure_crystal": 35}, "3 THz": {"by_the_defects": 0.21, "by_their_mass_alone": 0.0019, "by_their_bonds_alone": 0.21, "in_the_pure_crystal": 80}, "4 THz": {"by_the_defects": 0.78, "by_their_mass_alone": 0.006, "by_their_bonds_alone": 0.79, "in_the_pure_crystal": 140}, "6 THz": {"by_the_defects": 6.5, "by_their_mass_alone": 0.031, "by_their_bonds_alone": 7.0, "in_the_pure_crystal": 280}, "8 THz": {"by_the_defects": 23, "by_their_mass_alone": 0.072, "by_their_bonds_alone": 23, "in_the_pure_crystal": 380}, "12 THz": {"by_the_defects": 48, "by_their_mass_alone": 2.2, "by_their_bonds_alone": 53, "in_the_pure_crystal": 380}}}, "lowest_resonance": "none up to 15 THz, below which over 90% of the pure crystal's heat is carried", "the_guest's_neighbours": [{"to": "2 Al", "distance_Å": 1.89, "stretching_constant_eV_per_Å2": 9.6}, {"to": "2 Al", "distance_Å": 2.02, "stretching_constant_eV_per_Å2": 1.9}], "O's_neighbours_in_the_pure_crystal": [{"to": "2 Al", "distance_Å": 1.85, "stretching_constant_eV_per_Å2": 6.4}, {"to": "2 Al", "distance_Å": 1.97, "stretching_constant_eV_per_Å2": 1.4}], "principal_stiffnesses_against_moving_that_atom_alone_eV_per_Å2": {"N": [10.7, 19.2, 25.6], "O in the pure crystal": [12.7, 19.8, 25.4]}}, "PBEsol": {"mean_conductivity_at_300_K_W_per_m_K": {"pure": 35.9, "1e17 per cm³": 35.9, "1e18 per cm³": 35.9, "1e19 per cm³": 35.8, "1e20 per cm³": 34.8, "1e21 per cm³": 28.9}, "defects_per_cm3_that_lower_it_by": {"a tenth": 3.9e+20, "half": "over 1e21"}, "with_1e20_defects_per_cm3": {"fall_at_300_K_percent": 3.1, "added_thermal_resistivity_at_300_K_m_K_per_kW": 0.89, "conductivity_at_300_K_with_part_of_the_scattering_W_per_m_K": {"the change of mass alone": 35.9, "the change of the bonds alone": 34.8}, "other_conductivities_W_per_m_K": {"across c, at 300 K": {"pure": 36.1, "with_defects": 35.0}, "along c, at 300 K": {"pure": 35.5, "with_defects": 34.3}, "at 200 K": {"pure": 69.5, "with_defects": 65.9}, "at 400 K": {"pure": 24.7, "with_defects": 24.1}, "at 600 K": {"pure": 15.6, "with_defects": 15.4}, "with boundaries that limit free paths to 20 nm, at 300 K": {"pure": 12.7, "with_defects": 12.3}, "with boundaries that limit free paths to 100 nm, at 300 K": {"pure": 21.2, "with_defects": 20.4}, "with boundaries that limit free paths to 1000 nm, at 300 K": {"pure": 29.9, "with_defects": 28.9}}, "below_which_half_of_the_heat_is_carried_by_relaxation_times_at_300_K": {"frequency_THz": {"pure": 5.0}, "free_path_nm": {"pure": 49}}, "mean_scattering_rates_of_phonons_at_300_K_per_ns": {"2 THz": {"by_the_defects": 0.053, "by_their_mass_alone": 0.00042, "by_their_bonds_alone": 0.052, "in_the_pure_crystal": 36}, "3 THz": {"by_the_defects": 0.3, "by_their_mass_alone": 0.0021, "by_their_bonds_alone": 0.3, "in_the_pure_crystal": 81}, "4 THz": {"by_the_defects": 1.1, "by_their_mass_alone": 0.0067, "by_their_bonds_alone": 1.1, "in_the_pure_crystal": 140}, "6 THz": {"by_the_defects": 9.8, "by_their_mass_alone": 0.037, "by_their_bonds_alone": 10, "in_the_pure_crystal": 280}, "8 THz": {"by_the_defects": 29, "by_their_mass_alone": 0.083, "by_their_bonds_alone": 30, "in_the_pure_crystal": 360}, "12 THz": {"by_the_defects": 47, "by_their_mass_alone": 2.4, "by_their_bonds_alone": 51, "in_the_pure_crystal": 380}}}, "lowest_resonance": "none up to 15 THz, below which over 90% of the pure crystal's heat is carried", "the_guest's_neighbours": [{"to": "2 Al", "distance_Å": 1.89, "stretching_constant_eV_per_Å2": 9.7}, {"to": "2 Al", "distance_Å": 2.01, "stretching_constant_eV_per_Å2": 2.3}], "O's_neighbours_in_the_pure_crystal": [{"to": "2 Al", "distance_Å": 1.86, "stretching_constant_eV_per_Å2": 6.4}, {"to": "2 Al", "distance_Å": 1.97, "stretching_constant_eV_per_Å2": 1.6}], "principal_stiffnesses_against_moving_that_atom_alone_eV_per_Å2": {"N": [9.6, 18.1, 24.5], "O in the pure crystal": [11.6, 18.5, 23.9]}}}, "agreement": "At 300 K, 1e20 of these defects per cm³ lower the mean conductivity by 2.8% in r²SCAN, 2.6% in HSE06 and 3.1% in PBEsol. So the methods roughly agree on the added resistivity, whose largest value is 1.21 times the smallest. Beside that of the O that it replaces, the guest's mean stiffness is 4% lower in r²SCAN, 4% lower in HSE06 and 3% lower in PBEsol. In every method the change of the bonds alone scatters more than that of mass. None of them has a resonance in the range that was searched.", "structure": {"host": {"cell_in_Å": {"r²SCAN": {"a": 4.754, "c": 12.98}, "HSE06": {"a": 4.751, "c": 12.973}, "PBEsol": {"a": 4.773, "c": 13.008}}, "sites_in_r²SCAN": [["Al", "12c", 0.0, 0.0, 0.1482], ["O", "18e", 0.3063, 0.0, 0.25]], "starting_structure": "a measured one from the Crystallography Open Database"}, "the_guest's_place_in_r²SCAN_as_fractions_of_the_cell": [0.315, 0.0, 0.25], "nearby_atoms_in_r²SCAN_in_Å_from_the_guest_with_x_along_a_and_y_in_the_plane_of_a_and_b": [["N", 0.0, 0.0, 0.0], ["Al", 0.92, 1.39, -0.88], ["Al", 0.92, -1.39, 0.88], ["Al", -1.52, 0.06, -1.32], ["Al", -1.52, -0.06, 1.32], ["O", -2.26, 1.27, -0.01], ["O", -2.26, -1.27, 0.01], ["O", -0.58, 1.39, -2.2], ["O", -0.58, -1.39, 2.2], ["O", -0.76, -1.45, -2.13], ["O", -0.76, 1.45, 2.13], ["O", 1.63, 0.12, -2.18], ["O", 1.63, -0.12, 2.18], ["O", 0.16, 2.86, -0.01], ["O", 0.16, -2.86, 0.01], ["O", 2.56, -1.27, 0.01], ["O", 2.56, 1.27, -0.01]]}, "notes": {"on all the methods": ["These values are for this defect alone, spread at random, with no clusters or precipitates. The higher concentrations may be far more than the crystal can dissolve.", "Scattering by the defect's spin, or by its hopping between equivalent distortions, is left out.", "Spin–orbit coupling is left out.", "In r²SCAN, the added resistivity at 1e20 per cm³ changes by 0.29% without the finest mesh of wavevectors, by relaxation times, and by 9.7% if the second neighbours' own force constants come from the strain alone.", "One of the pure crystal's shear moduli can be found from its long waves in two ways, which elasticity requires to agree. As speeds of sound, they differ by 7% in r²SCAN, probably from errors in the supercell's most distant force constants. ", "The pure crystal's own force constants and scattering rates were calculated once beforehand, in 304 core-hours, which the runs below leave out."]}, "run_times": ["r²SCAN relaxation in VASP (80 atoms): 303 s on 16 vCPUs (Intel Xeon).", "r²SCAN force constants in VASP, 3 runs (80 atoms): 678 to 2,037 s each on 16 vCPUs (AMD EPYC).", "the change in the force constants, and the supercell's stability, 4 runs: 2 s each on 4 vCPUs (AMD EPYC, Intel Xeon).", "r²SCAN relaxation in VASP (160 atoms): 688 s on 32 vCPUs (Intel Xeon).", "r²SCAN force constants in VASP, 3 runs (160 atoms): 1,213 to 1,426 s each on 32 vCPUs (AMD EPYC).", "the T-matrix, and the Boltzmann equation in phono3py, 3 runs: 191 to 194 s each on 16 vCPUs (AMD EPYC, Intel Xeon).", "the scattering's phase shifts, for any resonances, 3 runs: 84 to 101 s each on 16 vCPUs (AMD EPYC).", "HSE06 relaxation in VASP (80 atoms): 669 s on 16 vCPUs (AMD EPYC).", "HSE06 single point, with the orbitals' phases, in VASP (80 atoms): 522 s on 16 vCPUs (Intel Xeon).", "HSE06 force constants in VASP, 3 runs (80 atoms): 1,815 to 2,368 s each on 16 vCPUs (AMD EPYC).", "PBEsol relaxation in VASP (80 atoms): 172 s on 16 vCPUs (AMD EPYC).", "PBEsol force constants in VASP (80 atoms): 1,380 s on 16 vCPUs (AMD EPYC)."]}